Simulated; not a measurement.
{"material": "amorphous SiO₂/largely crystalline HfO₂ with an oxide layer of 75% Al and 25% Sr", "family": "dipole layers between amorphous silica and largely crystalline hafnia", "design": {"dopant": "Al", "codopant": "Sr", "share": 25}, "added_cations_1e14_per_cm2": {"Al": 5.44, "Sr": 1.81}, "method": "Learned potentials made this structure. NEP89 quenched the two films, and PET-MAD relaxed them, and then, with every mass set to 25 u, melted the middle of the stack at 5000 K, held it at 3200 K for 4.5 ps, cooled it to 1400 K in 9 ps and then to 100 K, and relaxed it. r²SCAN at 500 eV (PAW, Γ point, dipole correction) then relaxed it for up to 12 steps, towards 0.12 eV/Å. Atoms tagged 0 stayed where the potentials put them, and those tagged 2 moved as one body. The undoped stacks' and crystalline oxides' values were calculated beforehand in the DFT code, with the same PAW files. A threshold shift is the vacuum step of a blank, which is the same stack with a layer of HfO₂, less this stack's.", "check_against_measurements": "This method missed its check: for six elements, differences between mean shifts were 0.32 V off, where 0.25 was allowed and predicting no change gives 0.44. That supports a large change's direction, and not its size. The other quantities are unchecked. Measured with Al alone, in other stacks: +40 mV for each 10¹⁴/cm² (Suarez-Segovia et al., IEEE Electron Device Letters), and +0.12 V for 0.56 nm of its oxide (Zheng et al., IEEE Transactions on Electron Devices, 2022). Measured with Sr alone, in other stacks: the most negative of five caps of unknown dose (Kirsch et al., Applied Physics Letters, 2008), whose shifts were 0.25 to 0.6 V in size (Sivasubramani et al., VLSI Symposium 2007).", "limits": "There is no silicon channel, gate metal or fixed charge, and the layer was put at the interface by hand. The potentials have no explicit long-range electrostatics. PET-MAD's energies favour large dipoles more than r²SCAN's do, so it probably exaggerates differences between layers. The slab's free faces can set its gap. The melt's height is fixed by an assumed volume for each oxide, which the added thickness mostly repeats.", "note": "This is one small glass. Its step scatters from glass to glass by 0.6 to 1.2 V, depending on the layer, so only the mean of many is a prediction. A state's shares are as the DFT code divides it among the atoms, and another division would give other shares.", "zero_of_the_shifts": "The blank only adds HfO₂ to HfO₂, which should shift nothing, yet its vacuum step lies 0.26 ± 0.05 V from that of the stack with no layer, for an unknown cause. So the zero of these shifts is unsure by about that much, and those from the blank were mostly more negative than the measured ones. This layer's mean shift is negative from the blank and positive from the stack with no layer, so the calculation doesn't show which way it moves a threshold.", "threshold_shift_of_all_cells_V": {"mean": -0.218, "standard_error": 0.081, "cells": 128, "mean_from_the_stack_with_no_layer": 0.046}, "r2SCAN": {"vacuum_step_hafnia_less_silica_eV": -1.792, "slab_gap_eV": 4.156, "highest_filled_state_shares": {"O": 0.94, "Si": 0.0, "Hf": 0.03, "Al": 0.01, "Sr": 0.01}, "lowest_empty_state_shares": {"O": 0.4, "Si": 0.0, "Hf": 0.6, "Al": 0.0, "Sr": 0.0}, "threshold_shift_V": 0.167, "largest_force_left_eV_per_angstrom": 0.089, "dopants": {"Al": {"effective_coordination_number": 4.15, "oxygen_bond_angstrom": 1.796, "share_of_its_oxygens_on_Si": 0.44, "share_of_its_oxygens_on_Hf": 0.6}, "Sr": {"effective_coordination_number": 4.65, "oxygen_bond_angstrom": 2.55, "share_of_its_oxygens_on_Si": 0.7, "share_of_its_oxygens_on_Hf": 0.4}}, "Si_O_Si_bridges": 40, "oxygens_on_one_Si": 16, "O_O_bonds": 0}, "structure_from_the_learned_potentials": {"cell_angstrom": [10.5, 10.5, 29.0], "elements": "O Si O O O O O O O O O O O Si Si Si O O Si Si O O O O Si Si O Si Si O Si O Si O O O O Si O Si Si O O O Si O O O O O Si O O O O O O O Si O Si O Si O O Si Si Si Si O O O O Hf O O O Hf O O O Hf O O Hf O O Hf Hf O O Hf O O O O Hf O O O O Hf Hf O Hf O Hf Hf O Hf O O O Hf O O Hf O O Hf O O O Hf Hf O Hf O O O O Hf Hf O O Hf O O O O O Hf O O Al O O Al O Al O Al O Sr O O O O Al O Al O Sr", "tags": "1001100011101111001100100000111001101100011111010110100111100001110011001211212221112211222111111221212222212112122211212211211122122112211122211111111111111111111", "positions_angstrom": [[5.138, 9.341, 11.015], [8.002, 7.991, 6.27], [7.133, 3.147, 7.641], [7.935, 6.539, 9.718], [10.026, 0.725, 15.18], [8.863, 3.274, 5.733], [6.727, 7.056, 5.883], [1.797, 2.548, 8.72], [6.364, 9.878, 13.377], [5.623, 2.291, 17.883], [0.711, 9.515, 11.973], [3.029, 1.208, 6.806], [9.308, 0.792, 12.61], [5.051, 10.088, 12.45], [10.496, 6.202, 13.541], [4.678, 5.164, 14.25], [7.755, 9.486, 5.608], [6.931, 1.698, 5.384], [4.467, 4.756, 11.292], [0.062, 8.153, 11.348], [6.109, 5.636, 8.016], [7.339, 0.576, 7.744], [0.021, 3.342, 10.648], [2.779, 5.827, 8.621], [5.842, 5.8, 6.429], [6.678, 1.872, 8.511], [9.803, 2.257, 8.189], [6.895, 0.259, 6.186], [4.554, 8.797, 9.618], [9.697, 3.04, 13.95], [9.543, 10.017, 16.205], [10.271, 7.116, 8.401], [10.006, 3.238, 6.87], [3.214, 8.007, 9.988], [4.778, 3.336, 10.594], [5.298, 10.439, 6.188], [5.665, 5.742, 10.751], [5.824, 2.282, 11.295], [10.113, 4.796, 7.316], [2.876, 5.554, 7.022], [8.895, 7.682, 9.059], [6.885, 1.865, 10.105], [6.708, 2.901, 12.471], [5.625, 8.601, 15.545], [9.103, 1.493, 14.075], [9.254, 5.764, 14.503], [8.03, 8.326, 7.854], [3.059, 5.49, 11.042], [1.516, 6.285, 6.437], [3.823, 9.52, 13.413], [0.26, 0.576, 11.827], [4.183, 9.732, 8.353], [4.855, 1.124, 11.931], [0.881, 2.665, 6.221], [4.234, 6.1, 6.298], [9.416, 8.603, 10.285], [4.34, 4.39, 12.86], [1.054, 7.057, 10.69], [2.471, 6.592, 10.033], [3.01, 3.944, 6.828], [10.464, 6.344, 6.977], [6.355, 4.455, 5.614], [4.367, 0.51, 7.391], [1.146, 6.868, 14.449], [0.243, 0.843, 10.227], [6.344, 6.383, 9.422], [2.219, 2.569, 7.14], [7.271, 3.165, 6.028], [0.341, 2.292, 9.467], [5.709, 7.821, 9.111], [9.401, 7.14, 5.971], [5.075, 1.674, 8.294], [7.582, 7.484, 19.988], [9.287, 10.211, 23.188], [4.059, 10.435, 16.177], [5.902, 7.705, 18.056], [5.787, 8.748, 21.795], [9.376, 6.322, 19.528], [2.287, 0.97, 21.608], [2.288, 3.496, 21.796], [7.538, 1.004, 23.564], [6.081, 0.076, 15.428], [2.739, 4.345, 18.458], [0.626, 2.082, 19.969], [7.536, 7.629, 22.085], [4.035, 6.255, 23.556], [3.466, 4.906, 15.307], [5.831, 0.867, 19.394], [2.288, 10.213, 23.189], [4.038, 9.063, 23.616], [9.285, 0.965, 21.605], [7.624, 8.89, 18.252], [7.824, 5.138, 19.079], [1.487, 6.834, 17.771], [2.363, 9.221, 18.273], [7.573, 10.179, 19.753], [7.386, 3.469, 18.086], [4.037, 1.005, 23.56], [2.287, 8.746, 21.797], [8.161, 9.306, 15.687], [5.788, 6.222, 21.603], [2.148, 6.052, 19.496], [4.037, 2.38, 22.089], [9.287, 3.491, 21.8], [5.787, 4.964, 23.185], [7.534, 3.815, 23.615], [4.036, 7.631, 22.086], [0.811, 3.287, 18.2], [7.536, 9.063, 23.611], [4.247, 9.013, 17.477], [2.144, 1.783, 17.842], [0.538, 3.812, 23.615], [4.244, 10.167, 19.349], [5.788, 10.214, 23.188], [9.289, 8.742, 21.797], [0.534, 6.253, 23.565], [9.33, 0.971, 19.455], [3.976, 6.942, 19.851], [9.29, 6.214, 21.604], [2.259, 0.487, 19.383], [2.281, 6.219, 21.606], [4.038, 3.814, 23.614], [0.351, 4.887, 19.419], [2.02, 6.084, 15.988], [0.537, 7.626, 22.09], [3.269, 7.7, 16.015], [5.893, 6.299, 19.464], [8.914, 0.058, 17.633], [0.538, 9.062, 23.616], [7.536, 6.256, 23.556], [4.066, 2.215, 19.944], [2.287, 4.963, 23.188], [7.536, 2.378, 22.09], [0.638, 7.445, 20.007], [5.436, 4.615, 18.567], [0.538, 2.377, 22.089], [5.787, 3.497, 21.794], [9.387, 2.607, 18.175], [5.102, 1.727, 14.721], [0.544, 4.35, 16.341], [5.79, 0.971, 21.607], [9.287, 4.962, 23.188], [0.535, 1.002, 23.56], [8.106, 3.918, 16.342], [9.498, 4.257, 15.392], [4.857, 6.736, 13.85], [6.192, 10.245, 17.566], [0.296, 3.326, 12.373], [0.347, 9.174, 16.514], [6.333, 2.842, 14.172], [0.357, 10.093, 19.333], [0.671, 8.57, 18.185], [7.487, 2.244, 19.88], [7.379, 7.556, 14.083], [1.169, 1.724, 12.593], [9.378, 7.786, 18.154], [9.82, 7.356, 12.579], [0.647, 4.935, 12.821], [4.231, 3.312, 18.556], [6.058, 4.494, 14.735], [4.209, 8.198, 14.592], [7.614, 1.604, 14.701], [2.736, 1.187, 14.729]]}, "structure_after_r2SCAN": {"cell_angstrom": [10.5, 10.5, 29.0], "elements": "O Si O O O O O O O O O O O Si Si Si O O Si Si O O O O Si Si O Si Si O Si O Si O O O O Si O Si Si O O O Si O O O O O Si O O O O O O O Si O Si O Si O O Si Si Si Si O O O O Hf O O O Hf O O O Hf O O Hf O O Hf Hf O O Hf O O O O Hf O O O O Hf Hf O Hf O Hf Hf O Hf O O O Hf O O Hf O O Hf O O O Hf Hf O Hf O O O O Hf Hf O O Hf O O O O O Hf O O Al O O Al O Al O Al O Sr O O O O Al O Al O Sr", "tags": "1001100011101111001100100000111001101100011111010110100111100001110011001211212221112211222111111221212222212112122211212211211122122112211122211111111111111111111", "positions_angstrom": [[5.302, 9.467, 10.93], [8.002, 7.991, 6.27], [7.133, 3.147, 7.641], [7.964, 6.527, 9.714], [10.46, 0.836, 15.055], [8.863, 3.274, 5.733], [6.727, 7.056, 5.883], [1.797, 2.548, 8.72], [6.68, 9.964, 13.269], [6.175, 2.429, 17.733], [0.906, 9.547, 11.857], [3.029, 1.208, 6.806], [9.558, 0.84, 12.568], [5.332, 10.159, 12.391], [10.873, 6.29, 13.471], [5.065, 5.276, 14.197], [7.755, 9.486, 5.608], [6.931, 1.698, 5.384], [4.565, 4.792, 11.295], [0.19, 8.201, 11.278], [6.109, 5.636, 8.016], [7.339, 0.576, 7.744], [0.063, 3.36, 10.619], [2.779, 5.827, 8.621], [5.842, 5.8, 6.429], [6.678, 1.872, 8.511], [9.803, 2.257, 8.189], [6.895, 0.259, 6.186], [4.648, 8.828, 9.608], [10.045, 3.122, 13.864], [10.056, 10.112, 16.082], [10.271, 7.116, 8.401], [10.006, 3.238, 6.87], [3.385, 7.966, 10.074], [4.911, 3.372, 10.623], [5.298, 10.439, 6.188], [5.7, 5.814, 10.73], [6.002, 2.357, 11.306], [10.113, 4.796, 7.316], [2.876, 5.554, 7.022], [8.895, 7.682, 9.059], [6.971, 1.872, 10.082], [6.959, 2.997, 12.407], [6.061, 8.708, 15.459], [9.464, 1.579, 14.008], [9.705, 5.874, 14.529], [8.03, 8.326, 7.854], [3.123, 5.445, 11.034], [1.516, 6.285, 6.437], [4.146, 9.589, 13.391], [0.476, 0.614, 11.743], [4.183, 9.732, 8.353], [5.058, 1.212, 11.99], [0.881, 2.665, 6.221], [4.234, 6.1, 6.298], [9.457, 8.593, 10.29], [4.542, 4.488, 12.877], [1.147, 7.09, 10.611], [2.574, 6.586, 10.04], [3.01, 3.944, 6.828], [10.464, 6.344, 6.977], [6.355, 4.455, 5.614], [4.367, 0.51, 7.391], [1.61, 6.952, 14.267], [0.325, 0.841, 10.154], [6.377, 6.412, 9.394], [2.219, 2.569, 7.14], [7.271, 3.165, 6.028], [0.35, 2.304, 9.442], [5.788, 7.861, 9.06], [9.401, 7.14, 5.971], [5.075, 1.674, 8.294], [8.16, 7.646, 19.842], [9.876, 10.384, 23.033], [4.509, 10.527, 16.111], [6.485, 7.827, 17.898], [6.376, 8.92, 21.64], [9.958, 6.489, 19.375], [2.876, 1.143, 21.453], [2.877, 3.669, 21.642], [8.127, 1.178, 23.409], [6.474, 0.203, 15.325], [3.302, 4.515, 18.338], [1.211, 2.234, 19.822], [8.125, 7.802, 21.93], [4.624, 6.428, 23.401], [3.936, 5.041, 15.341], [6.381, 1.015, 19.25], [2.876, 10.386, 23.035], [4.627, 9.236, 23.461], [9.874, 1.138, 21.45], [8.172, 9.043, 18.101], [8.403, 5.344, 18.848], [1.943, 6.965, 17.647], [2.907, 9.337, 18.197], [8.128, 10.344, 19.607], [7.913, 3.616, 17.975], [4.626, 1.178, 23.405], [2.876, 8.919, 21.642], [8.682, 9.344, 15.625], [6.377, 6.395, 21.448], [2.723, 6.227, 19.348], [4.626, 2.553, 21.934], [9.876, 3.664, 21.645], [6.376, 5.137, 23.03], [8.123, 3.988, 23.46], [4.625, 7.804, 21.932], [1.373, 3.451, 18.09], [8.125, 9.236, 23.457], [4.775, 9.101, 17.391], [2.72, 1.95, 17.7], [1.127, 3.985, 23.46], [4.794, 10.319, 19.235], [6.377, 10.387, 23.033], [9.878, 8.915, 21.642], [1.123, 6.426, 23.41], [9.885, 1.127, 19.298], [4.559, 7.118, 19.667], [9.88, 6.388, 21.449], [2.816, 0.646, 19.243], [2.87, 6.392, 21.451], [4.627, 3.987, 23.46], [0.926, 5.045, 19.312], [2.447, 6.224, 15.866], [1.126, 7.798, 21.935], [3.721, 7.804, 15.954], [6.484, 6.447, 19.314], [9.45, 0.212, 17.492], [1.127, 9.235, 23.461], [8.126, 6.429, 23.401], [4.64, 2.384, 19.796], [2.876, 5.136, 23.033], [8.125, 2.551, 21.935], [1.209, 7.624, 19.864], [6.004, 4.737, 18.48], [1.126, 2.55, 21.934], [6.376, 3.67, 21.639], [9.95, 2.774, 18.051], [5.485, 1.868, 14.695], [1.027, 4.459, 16.225], [6.379, 1.144, 21.453], [9.876, 5.135, 23.034], [1.124, 1.176, 23.405], [8.552, 3.954, 16.191], [9.968, 4.327, 15.31], [5.251, 6.834, 13.765], [6.71, 10.375, 17.436], [0.557, 3.389, 12.276], [0.91, 9.341, 16.377], [6.72, 2.957, 14.127], [0.91, 10.265, 19.182], [1.214, 8.728, 18.058], [8.048, 2.408, 19.738], [7.79, 7.577, 14.082], [1.425, 1.773, 12.436], [9.939, 7.967, 18.018], [10.066, 7.423, 12.582], [0.925, 4.998, 12.718], [4.778, 3.457, 18.387], [6.482, 4.634, 14.603], [4.632, 8.29, 14.523], [7.985, 1.688, 14.641], [3.128, 1.234, 14.658]]}, "run_times": ["melt and quench of 2 cells with the learned potential PET-MAD, 64 runs (163 atoms): 3,071 to 5,896 s each on 4 vCPUs (AMD EPYC, Intel Xeon).", "r²SCAN relaxation, 128 runs (163 atoms): 116 to 960 s each on 16 vCPUs (AMD EPYC, Intel Xeon).", "HSE06 single point, 4 runs (163 atoms): 497 to 855 s each on 16 vCPUs (AMD EPYC, Intel Xeon)."]}